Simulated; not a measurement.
{"formula": "YScNi2B2C2", "space_group": "P4mm", "property": "optical response and colour of a metal", "method": {"name": "r²SCAN", "program": "dft", "known_error": "In our tests on 21 metals, its reflectance near 633 nm missed the measured one by 4 percentage points in the median, but by 19 to 28 in copper, TiN and AuAl₂, and in an earlier test by 38 in VN."}, "notes": ["The spectrum is that of independent particles, without local fields or spin–orbit coupling. The free electrons' damping isn't calculated, but taken as 0.1 eV. The transitions between bands are smeared by 0.1 eV, and their lifetimes, which would smooth peaks and dips, are left out.", "A reflectance is a flat surface's at normal incidence, and the colour is that of its mirror reflection in daylight. They and ε are means over polarisations. The film is free-standing and has that mean ε, and the sunlight is AM1.5G. The sphere is far smaller than the wavelength, and a value for a range is a mean over photon energy.", "The lowest plasmon is taken as the first energy at which ε₁ rises through zero with an ε₂ under 2, or under 5 if that zero is sharp. The strongest peak of energy loss can lie far higher. Over 8 eV ε₁ often grazes zero, so the plasmon can be many eV wide, and another zero could have counted. Its energy hasn't been tested against measurement."], "values": {"unscreened_plasma_energy_of_free_electrons_eV": 3.31, "least_unscreened_plasma_energy_over_polarisations_eV": 3.22, "polarisation_of_plasmon_and_onset": "none, as they are those of the mean ε", "lowest_plasmon_eV": 13.3, "interband_onset_eV": null, "reflectance_percent": {"450 nm": 48, "550 nm": 48, "633 nm": 50, "650 nm": 49}, "permittivity_at_633_nm": {"ε1": 4.2, "ε2": 22}, "interband_ε2": {"0.5 eV": 15, "0.75 eV": 21, "1 eV": 20, "1.25 eV": 23, "1.5 eV": 22, "2 eV": 21, "3 eV": 11, "5 eV": 6.3}, "colour_CIELAB": {"L*": 75, "a*": 2, "b*": 1, "C*": 2}, "sunlight_absorbed_by_an_opaque_piece_percent": 50, "daylight_through_a_10_nm_film_percent": 26, "width_of_hyperbolic_range_eV": 0.0, "absorption_of_a_small_sphere_in_water_um2_per_um3": {"400 to 700 nm": 15, "700 to 1350 nm": 5.7}, "mean_interband_ε2_from_800_to_2500_nm": 21}, "structure": {"cell": {"a": 3.484, "c": 7.492}, "sites": [["Y", "1a", 0, 0, 0], ["Sc", "1b", 0.5, 0.5, 0.317], ["Ni", "2c", 0.5, 0, 0.6598], ["B", "1a", 0, 0, 0.515], ["B", "1b", 0.5, 0.5, 0.8139], ["C", "1a", 0, 0, 0.3174], ["C", "1b", 0.5, 0.5, 0.0139]], "relaxed_in": "r²SCAN", "starting_structure": "a calculated one from the Open Quantum Materials Database"}, "ground_state": {"method": "r²SCAN", "program": "dft", "energy_above_hull_meV_per_atom": 26, "magnetic_order": "none"}, "notes_on_the_results": {"notes": ["The free electrons' plasma energy is 3.31 eV (3.2 across c and 3.5 along c). The mean ε₁ first rises through zero at 0.58 eV, but with an ε₂ of 22 that is too damped to count as a plasmon. The lowest zero that is sharp, or has little loss, is the plasmon at 13.30 eV.", "Up to 8 eV, the mean ε₂ of the transitions between bands has a local peak of 24 at 1.3 eV. It is already over 1 at 0.3 eV, the lowest energy that is looked at, so no onset is given. A clear window, in which it stays under 1 just above the plasmon, is looked for only where the plasmon lies under 5 eV.", "At 633 nm, by axis, ε is 5.0 + 15i across c and 2.5 + 36i along c. Depending on the polarisation, it reflects 44% across c and 62% along c, a contrast of 17 points by the unrounded values.", "The absorption of a small sphere of it in water has no strong, clear peak between 0.5 and 5 eV, but rises to 63 μm² per μm³ by 5 eV. The sphere's plasmon needs ε₁ near −3.5 and a small ε₂.", "From 1.99 eV to 3.91 eV, ε₁ is negative for one polarisation and positive for another, and that is the widest of several such stretches. But to count as hyperbolic it has to be larger in size than ε₂ in both, and no such range is 0.05 eV wide. Within that stretch it comes nearest at 2.54 eV, where ε is 4.4 + 13i across c and −6.3 + 19i along c."]}, "run_times": {"this_property": ["r²SCAN single point with independent-particle optics (8 atoms, 648 k-points, 324-point k-mesh for the optics, 89 bands, k·p interpolation between the k-points): 48 s on 4 vCPUs (AMD EPYC)."]}}